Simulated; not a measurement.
{"formula": "SrCuSb", "space_group": "P6_3/mmc", "property": "phonon spectrum", "method": {"name": "harmonic phonons by finite displacements in r²SCAN+rVV10", "program": "The DFT code for the forces and phonopy 4.13 for the interpolation, with our own scripts for the force constants and sums", "known_error": "In our tests on crystals that r²SCAN makes metals without moments, the entropy at 298 K was typically 2% from the measured one and at worst 13% too low (13 crystals), the highest optical frequency at Γ, without any longitudinal shift, typically 4% and at worst 14% (14), and the zone's boundary wasn't tested."}, "notes": ["The force constants are from frozen waves at 8 distinct wavevectors, on a superlattice that is at least 17 Å across.", "The band gap in r²SCAN+rVV10 is too small for Born charges, so the LO–TO splitting is left out near Γ, and the top of each band of modes may be too low. So may the highest frequency, and any gap between the bands may be too wide or not be real.", "The sums over the modes are given whether or not the crystal survives to each temperature, and leave out anharmonicity and thermal expansion.", "The k-points can move a metal's low modes far: in our tests a denser mesh raised one by half in one metal, and made a large imaginary one real in another.", "An instability that the Fermi surface causes between the calculated wavevectors could be missed, as could a weak one to a uniform strain.", "The Debye temperature is that of a Debye spectrum with the same mean frequency, and can lie far from the usual one, which rests on the sound waves.", "The dispersion's lines are in the reciprocal axes of the conventional cell, and run from Γ up to the wave that doubles the primitive cell. A point with * is interpolated, which is least sure for the lowest branches, and can make a real mode imaginary. Without the LO–TO splitting, its longitudinal modes may be too low at ζ = 0, and any interpolated point is less sure.", "The values leave out spin–orbit coupling."], "caution": "Some of these results are doubtful; see the notes after them.", "structure": {"cell": {"a": 4.494, "c": 8.806}, "sites": [["Sr", "2a", 0, 0, 0], ["Cu", "2c", "1/3", "2/3", 0.25], ["Sb", "2d", "1/3", "2/3", 0.75]], "relaxed_in": "r²SCAN+rVV10", "starting_structure": "a calculated one from the Materials Project"}, "values": {"has_imaginary_modes": false, "highest_frequency_cm-1": 196, "optical_frequencies_at_gamma_cm-1": [68, 68, 86, 86, 96, 96, 106, 115, 115, 128, 156, 188, 188, 188, 188], "frequencies_at_zone_boundary_cm-1": {"A": [43, 43, 43, 43, 61, 61, 94, 94, 108, 108, 108, 108, 157, 157, 188, 188, 188, 188], "M": [59, 70, 80, 86, 94, 96, 100, 100, 102, 110, 121, 129, 144, 154, 167, 176, 187, 192], "L": [74, 74, 75, 75, 92, 92, 102, 102, 107, 107, 124, 124, 150, 150, 171, 171, 190, 190]}, "dispersion_cm-1": {"(ζ, 0, 0)": {"ζ = 0": [0, 0, 0, 68, 68, 86, 86, 96, 96, 105, 115, 115, 128, 156, 188, 188, 188, 188], "ζ = 1/8*": [26, 28, 50, 71, 78, 78, 88, 97, 101, 110, 114, 120, 127, 149, 187, 187, 189, 190], "ζ = 1/4": [49, 51, 69, 77, 92, 92, 95, 99, 103, 111, 118, 122, 125, 139, 185, 187, 190, 190], "ζ = 3/8*": [60, 65, 73, 80, 95, 98, 100, 101, 106, 113, 122, 126, 130, 144, 178, 182, 187, 191], "ζ = 1/2": [59, 70, 80, 86, 94, 96, 100, 100, 102, 110, 121, 129, 144, 154, 167, 176, 187, 192]}, "(ζ, ζ, 0)": {"ζ = 0": [0, 0, 0, 68, 68, 86, 86, 96, 96, 105, 115, 115, 128, 156, 188, 188, 188, 188], "ζ = 1/6*": [56, 64, 67, 83, 90, 91, 103, 103, 105, 113, 119, 121, 123, 137, 182, 184, 189, 193], "ζ = 1/4": [65, 73, 83, 90, 94, 95, 101, 109, 113, 116, 116, 125, 137, 140, 167, 172, 193, 194], "ζ = 1/3*": [71, 71, 86, 97, 97, 100, 105, 105, 105, 119, 121, 121, 150, 150, 157, 157, 193, 196], "ζ = 1/2": [59, 70, 80, 86, 94, 96, 100, 100, 102, 110, 121, 129, 144, 154, 167, 176, 187, 192]}, "(0, 0, ζ)": {"ζ = 0": [0, 0, 0, 68, 68, 86, 86, 96, 96, 105, 115, 115, 128, 156, 188, 188, 188, 188], "ζ = 1/8*": [11, 11, 18, 66, 66, 84, 87, 98, 98, 104, 114, 114, 132, 158, 188, 188, 188, 188], "ζ = 1/4*": [23, 23, 35, 60, 60, 79, 89, 101, 101, 101, 113, 113, 140, 160, 188, 188, 188, 188], "ζ = 3/8*": [33, 33, 49, 53, 53, 71, 92, 97, 105, 105, 111, 111, 150, 161, 188, 188, 188, 188], "ζ = 1/2": [43, 43, 43, 43, 61, 61, 94, 94, 108, 108, 108, 108, 157, 157, 188, 188, 188, 188]}}, "density_of_states": {"bin_width_cm-1": 10, "percent_of_modes": [0, 0, 0, 1, 1, 3, 7, 7, 5, 13, 13, 10, 8, 4, 5, 1, 2, 4, 9, 7]}, "mean_frequency_cm-1": 118, "mean_frequency_by_element_cm-1": {"Sr": 109, "Cu": 128, "Sb": 118}, "debye_temperature_of_the_mean_frequency_K": 227, "widest_gap_cm-1": 0, "zero_point_energy_meV_per_atom": 22.0, "vibrational_free_energy_meV_per_atom": {"50 K": 21, "100 K": 15, "200 K": -10, "298 K": -47, "600 K": -205, "1000 K": -474}, "vibrational_entropy_J_per_K_mol_atoms": {"50 K": 5.5, "100 K": 16.4, "200 K": 31.4, "298 K": 40.9, "600 K": 58.1, "1000 K": 70.8}, "isochoric_heat_capacity_J_per_K_mol_atoms": {"50 K": 11.1, "100 K": 19.5, "200 K": 23.3, "298 K": 24.2, "600 K": 24.8, "1000 K": 24.9}, "isochoric_specific_heat_at_298_K_J_per_g_K": 0.266, "mean_on_site_force_constant_N_per_m": {"Sr": 64, "Cu": 69, "Sb": 117}, "rms_displacement_along_one_axis_at_298_K_Å": {"Sr": 0.097, "Cu": 0.106, "Sb": 0.088}, "rms_displacement_along_one_axis_at_0_K_Å": {"Sr": 0.044, "Cu": 0.049, "Sb": 0.038}, "rms_displacement_by_axis_at_298_K_Å": {"Sr": {"c": 0.096, "perpendicular to c": 0.098}, "Cu": {"c": 0.127, "perpendicular to c": 0.094}, "Sb": {"c": 0.104, "perpendicular to c": 0.079}}}, "measured": ["Measured: Debye temperature 279 K (polycrystal, from elastic constants, from room-temperature ultrasonic sound velocities)."], "ground_state": {"method": "r²SCAN+rVV10", "program": "dft", "energy_above_hull_meV_per_atom": 0, "magnetic_order": "none"}, "notes_on_the_results": {"notes": ["With so small a gap the electrons are smeared by 0.15 eV, as a metal's are, which can put some of them across it.", "The zone's boundary is listed only where a wave doubles the cell. The softest mode there has 47% of its kinetic energy on Sb, 27% on Cu and 26% on Sr, and moves the atoms mostly perpendicular to c.", "The spectrum has no gap wider than 6 cm⁻¹.", "It's calculated as a metal, without LO–TO splitting, so if the real crystal has a gap, the top of each band of modes may be too low.", "The remaining notes are on the crystal's structure and ground state.", "In r²SCAN+rVV10, a gap as narrow as this crystal's is often half the real one, or less.", "Spin–orbit coupling takes the ground state's density of states at the Fermi level from 0.00 to 0.09 per eV per atom."]}, "run_times": {"this_property": ["r²SCAN+rVV10 single point (6 atoms, 864 k-points): 22 s on 4 vCPUs (AMD EPYC).", "r²SCAN+rVV10 single point, 8 runs: from 25 s (6 atoms, 864 k-points) to 2.3 min (12 atoms, 432 k-points) on 16 vCPUs, summing to 6.3 min.", "r²SCAN+rVV10 single point, 19 runs: from 47 s (12 atoms, 432 k-points) to 2.5 min (24 atoms, 216 k-points) on 16 vCPUs (AMD EPYC), summing to 32 min.", "phonopy, phonon spectrum and thermal properties from given force constants (6 atoms): 2 s on 4 vCPUs (AMD EPYC).", "phonopy, phonon density of states from given force constants (6 atoms): 2 s on 4 vCPUs (AMD EPYC).", "phonopy, phonon dispersion from given force constants (6 atoms): 2 s on 4 vCPUs (AMD EPYC).", "Together these used 10 vCPU-hours."]}}